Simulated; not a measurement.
{"formula": "K4Tl3ScO8", "space_group": "R-3m", "property": "spin–orbit splittings at the band edges", "method": {"name": "r²SCAN with spin–orbit coupling", "program": "dft", "known_error": "In our tests on 11 semiconductors with no atom heavier than tellurium, r²SCAN's split-off energies were typically 5% under the measured ones (in Carrier and Wei, arXiv:cond-mat/0403409), while its gaps are usually too narrow, and its spin splittings have had only one test against measurement (Sakano et al., arXiv:1205.3005)."}, "notes": ["The bands, and so the gap, were made self-consistent with spin–orbit coupling, with no atom moved.", "The crystal has an inversion, which with time reversal keeps every level twofold, so no band's spins are split.", "Coordinates of k are in the reciprocal axes of the conventional cell.", "The remaining notes are on the crystal's structure and ground state.", "The gap in r²SCAN is typically 20 to 30% too narrow, by our tests."], "caution": "Some of these results are doubtful; see the notes after them.", "values": {"r²SCAN_gap_without_the_coupling_eV": 1.44, "r²SCAN_gap_with_the_coupling_eV": 1.43, "valence_top_at": "zone-boundary point k = (0, 0, 1.5)", "conduction_bottom_at": "Γ", "valence_spin_splitting_meV": 0, "valence_spin_splitting_coefficient_α_eV_Å": 0, "conduction_spin_splitting_meV": 0, "conduction_spin_splitting_coefficient_α_eV_Å": 0}, "structure": {"cell": {"a": 6.78, "c": 18.365}, "sites": [["K", "3a", 0, 0, 0], ["K", "9e", 0.5, 0, 0], ["Tl", "9d", 0.5, 0, 0.5], ["Sc", "3b", 0, 0, 0.5], ["O", "6c", 0, 0, 0.2314], ["O", "18h", 0.1574, 0.8426, 0.5636]], "relaxed_in": "r²SCAN", "starting_structure": "a calculated one from the Alexandria database"}, "ground_state": {"method": "r²SCAN", "program": "dft", "energy_above_hull_meV_per_atom": 29, "magnetic_order": "none"}, "notes_on_the_results": {"notes": ["Without the coupling, the valence edge at the zone-boundary point k = (0, 0, 1.5) has three levels within 83 meV. With it, the second pair of levels there lies 70 meV lower than the first, and the third 111 meV lower. The closest fit to one threefold level has a split-off energy of 52 meV. That doesn't count as a value, since without the coupling another level lies 380 meV lower, and the coupling here may be strong enough to mingle the two.", "Without the coupling, the conduction edge isn't a threefold level that lies clear of the other bands, so it gets no split-off energy."]}, "run_times": {"this_property": ["r²SCAN+SOC single point with band energies (16 atoms, 50 k-points, with a search for the band edges over many further k-points): 18 s on 16 vCPUs (Intel Xeon)."]}}